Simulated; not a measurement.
{"formula": "Mg2PtGe2", "space_group": "C2/m", "property": "plasma frequency and Fermi velocity", "method": {"name": "r²SCAN", "program": "The DFT code and BoltzTraP2 26.3.1", "known_error": "In our tests on 28 metals, its plasma frequencies missed the measured ones by 13% in the median and were mostly too high, most of all in the magnets Fe and FeSn, at 1.7 and 2.6 times the measured."}, "notes": ["BoltzTraP2 interpolated the bands from 1586 irreducible k-points. The sums over the Fermi surface are at 300 K, without spin–orbit coupling. The plasma frequency is Drude's, unscreened. All electrons are taken to have one mean free path λ, which isn't calculated. Correlations that make electrons heavier are left out."], "values": {"plasma_frequency_eV": 4.6, "rms_fermi_velocity_1e5_m_per_s": 7.3, "resistivity_times_mean_free_path_1e-16_ohm_m2": 18.3, "lowest_plasma_frequency_eV": 3.14, "highest_plasma_frequency_eV": 5.67, "resistivity_times_mean_free_path_along_best_axis_1e-16_ohm_m2": 12.8, "resistivity_times_mean_free_path_along_worst_axis_1e-16_ohm_m2": 33.4}, "structure": {"cell": {"a": 9.591, "b": 4.163, "c": 10.02, "beta": 114.59}, "sites": [["Mg", "4i", 0.0002, 0, 0.316], ["Mg", "4i", 0.1867, 0, 0.1162], ["Pt", "4i", 0.2807, 0, 0.6684], ["Ge", "4i", 0.3564, 0, 0.4466], ["Ge", "4i", 0.4677, 0, 0.109]], "relaxed_in": "r²SCAN", "starting_structure": "a calculated one from the Alexandria database"}, "ground_state": {"method": "r²SCAN", "program": "dft", "energy_above_hull_meV_per_atom": 27, "magnetic_order": "none"}, "notes_on_the_results": {"notes": ["The plasma frequency is 5.67 eV along b, 4.64 along [101] and 3.14 at 2° from [10−1], with a root mean square of 4.60. On their own k-mesh, these sums have 0.28 states per eV and atom at the Fermi level.", "The resistivity times λ is 12.8 × 10⁻¹⁶ Ω m² along b, 17.9 along [101] and 33.4 at 4° from [10−1], with a harmonic mean of 18.3.", "The remaining notes are on the crystal's structure and ground state.", "The crystal's relaxation began in space group P-1 with 10 atoms in the primitive cell, and ended within 0.03 Å of the higher symmetry of space group C2/m."]}, "run_times": {"this_property": ["r²SCAN single point with band energies, 5 runs (10 atoms, 256 k-points): from 14 s (bands at 218 k-points) to 34 s (bands at 1,586 k-points) on 16 vCPUs (AMD EPYC), summing to 1.7 min.", "BoltzTraP2, band interpolation and Boltzmann transport, 3 runs (10 atoms, 5 bands): from 10 s (218 irreducible k-points) to 12 s (1,586 irreducible k-points) on 4 vCPUs (AMD EPYC), summing to 34 s.", "Together these used 30 vCPU-minutes."]}}